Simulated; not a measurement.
{"formula": "BiCu5S4", "space_group": "Pmmn", "property": "effective masses", "method": {"name": "r²SCAN without spin–orbit coupling or phonons, as the bare bands' conductivity masses, averaged over each edge's carriers at 300 K", "program": "The DFT code and BoltzTraP2 26.3.1", "known_error": "Our tests don't cover masses that fail their checks, or that are from a gap under 0.1 eV."}, "notes": ["Carrier masses, by BoltzTraP2 on the DFT code's bands in r²SCAN without spin–orbit coupling, whose gap is 0.06 eV. They are averaged over the carriers in all of a band edge's valleys at 300 K, with one relaxation time. Below, k is in the reciprocal axes of the conventional cell. The figures in these notes are only a guide, and aren't given as values.", "The remaining notes are on the crystal's structure and ground state.", "r²SCAN puts Cu's and Ag's filled d levels too high, so such a compound's gap is typically 0.6 to 1.1 eV too narrow, and can close."], "caution": "Some of these results are doubtful; see the notes after them.", "values": {"electron_mass_mₑ": null, "hole_mass_mₑ": null}, "structure": {"origin_choice": 2, "cell": {"a": 7.63, "b": 9.546, "c": 5.088}, "sites": [["Bi", "2a", 0.25, 0.25, 0.1654], ["Cu", "2b", 0.25, 0.75, 0.7302], ["Cu", "8g", 0.0275, 0.0737, 0.7956], ["S", "4e", 0.25, 0.5482, 0.9893], ["S", "4f", 0.5028, 0.25, 0.5201]], "relaxed_in": "r²SCAN", "starting_structure": "a calculated one from the Alexandria database"}, "ground_state": {"method": "r²SCAN", "program": "dft", "energy_above_hull_meV_per_atom": 98, "magnetic_order": "none"}, "notes_on_the_results": {"notes": ["Electrons, whose edge lies at a point near k = (0.21, 0, 0): 0.13 mₑ along a, 0.30 along c and 0.71 along b, with a harmonic mean of 0.24. Their density-of-states mass, with all bands and valleys, is 0.44 mₑ. At the edge's own wavevector, the next band lies 0.98 eV higher. Among the states within 0.1 eV of the edge, that vertical distance falls to about 0.78 eV.", "Holes, whose edge lies at a point near k = (0, 0, 0.17): 0.57 mₑ along c, 0.57 along a and 2.25 along b, with a harmonic mean of 0.76. Their density-of-states mass, with all bands and valleys, is 1.77 mₑ. At the edge's own wavevector, the next band lies 0.36 eV lower. Among the states within 0.1 eV of the edge, that vertical distance falls to zero.", "With a gap under 0.1 eV the masses are unsure, since a slight error in the levels could close it, or change a light mass greatly.", "The remaining notes are on the crystal's structure and ground state.", "Spin–orbit coupling takes the ground state's density of states at the Fermi level from 0.00 to 0.04 per eV per atom."]}, "run_times": {"this_property": ["r²SCAN single point with band energies, 6 runs (20 atoms, 72 k-points): from 15 s (bands at 36 k-points) to 91 s (bands at 320 k-points) on 16 vCPUs, summing to 4.7 min.", "r²SCAN single point with band energies (20 atoms, 72 k-points, bands at 2 k-points): 42 s on 4 vCPUs (Intel Xeon).", "BoltzTraP2, band interpolation and Boltzmann transport (20 atoms, 6 bands, 690 irreducible k-points): 12 s on 4 vCPUs (AMD EPYC).", "Together these used 79 vCPU-minutes."]}}